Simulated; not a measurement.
{"material": "amorphous SiO₂/largely crystalline HfO₂ with an oxide layer of Sc, at 3.6×10¹⁴ cations/cm²", "family": "thinner and thicker dipole layers between amorphous silica and largely crystalline hafnia", "design": {"dopant": "Sc", "codopant": null, "share": 50, "cations": 4}, "added_cations_1e14_per_cm2": {"Sc": 3.63}, "method": "Learned potentials made this structure. NEP89 quenched the two films, and PET-MAD relaxed them, and then, with every mass set to 25 u, melted the middle of the stack at 5000 K, held it at 3200 K for 4.5 ps, cooled it to 1400 K in 9 ps and then to 100 K, and relaxed it. r²SCAN at 500 eV (PAW, Γ point, dipole correction) then relaxed it for up to 12 steps, towards 0.12 eV/Å. Atoms tagged 0 stayed where the potentials put them, and those tagged 2 moved as one body. The undoped stacks' and crystalline oxides' values were calculated beforehand in the DFT code, with the same PAW files. A threshold shift is the vacuum step of a blank, which is the same stack with a layer of HfO₂, less this stack's. The blank's layer has as many cations as this one. What HSE06 adds to the blank is taken from a blank with eight. No cell was tested for whether bonds still join the silica to the hafnia.", "check_against_measurements": "At this dose the method failed its check. With La, Al and Y, mean shifts from the blank were 0.165 V off, where predicting no shift gives 0.166, though the three came out in the measured order. From the stack with no layer, which wasn't the check's zero, they were 0.05 V off. The measured values were interpolated or scaled from other doses, and the other elements and quantities are unchecked at this one. Measured with Sc alone, in other stacks: −0.05 V for a whole film of its oxide, with fixed charge taken out (Adachi et al., ECS Transactions 11(4), 157, 2007).", "limits": "There is no silicon channel, gate metal or fixed charge, and the layer was put at the interface by hand. The potentials have no explicit long-range electrostatics. PET-MAD's energies favour large dipoles more than r²SCAN's do, so it probably exaggerates differences between layers. The slab's free faces can set its gap. The melt's height is fixed by an assumed volume for each oxide, which the added thickness mostly repeats.", "note": "This is one small glass. Its step scatters from glass to glass by 0.6 to 1.2 V, depending on the layer, so only the mean of many is a prediction. A state's shares are as the DFT code divides it among the atoms, and another division would give other shares.", "zero_of_the_shifts": "The blank only adds HfO₂ to HfO₂, which should shift nothing, yet its vacuum step lies 0.21 ± 0.05 V from that of the stack with no layer, for an unknown cause. So the zero of these shifts is unsure by about that much, and those from the blank were mostly more negative than the measured ones. This layer's mean shift is negative from the blank and positive from the stack with no layer, so the calculation doesn't show which way it moves a threshold.", "threshold_shift_of_all_cells_V": {"mean": -0.007, "standard_error": 0.067, "cells": 128, "mean_from_the_stack_with_no_layer": 0.206}, "r2SCAN": {"vacuum_step_hafnia_less_silica_eV": -1.545, "slab_gap_eV": 3.792, "highest_filled_state_shares": {"O": 0.94, "Si": 0.0, "Hf": 0.05, "Sc": 0.0}, "lowest_empty_state_shares": {"O": 0.32, "Si": 0.01, "Hf": 0.14, "Sc": 0.53}, "threshold_shift_V": -0.273, "largest_force_left_eV_per_angstrom": 0.097, "dopants": {"Sc": {"effective_coordination_number": 4.76, "oxygen_bond_angstrom": 2.055, "share_of_its_oxygens_on_Si": 0.55, "share_of_its_oxygens_on_Hf": 0.65}}, "Si_O_Si_bridges": 41, "oxygens_on_one_Si": 14, "O_O_bonds": 0}, "structure_from_the_learned_potentials": {"cell_angstrom": [10.5, 10.5, 28.0], "elements": "O O O Si O O Si Si O O O O O O Si O O Si Si O O O Si O O Si Si Si Si O O O Si Si O O O O O O O O O Si O Si O O O O O O Si Si Si O Si O Si O Si O O Si O Si Si O O O O O O O Hf Hf O O O Hf O O O Hf O Hf Hf O O O O Hf O Hf O O Hf O Hf O Hf O O Hf O Hf O O O O O O Hf O O O O Hf Hf Hf O O O O O Hf O Hf O O O Hf Hf Hf O O Hf O Hf O O O O O O Sc O O Sc Sc O O O Sc", "tags": "0101010001001100011110011111000000101000011100110011001110000000111100112121111221111222211111112111122221221222211122112221111212112112212211211111111111", "positions_angstrom": [[1.491, 1.993, 9.027], [2.151, 4.264, 10.406], [9.067, 2.102, 5.521], [5.545, 6.615, 15.983], [9.126, 8.83, 7.678], [1.608, 5.974, 12.423], [10.117, 4.784, 8.402], [3.852, 3.66, 6.69], [1.049, 8.034, 7.745], [5.253, 8.52, 10.208], [8.272, 7.332, 5.678], [5.706, 0.946, 8.248], [7.354, 2.078, 10.051], [0.371, 10.164, 9.002], [5.2, 6.271, 7.304], [8.322, 10.027, 5.483], [3.523, 3.583, 8.25], [1.015, 0.742, 9.973], [1.889, 4.436, 11.986], [1.199, 1.828, 16.347], [6.682, 8.733, 12.324], [2.605, 4.09, 5.778], [10.39, 8.672, 8.681], [2.413, 0.116, 10.621], [9.445, 5.954, 12.434], [7.21, 2.457, 11.623], [6.177, 9.545, 11.005], [9.546, 4.62, 11.542], [1.323, 4.971, 6.152], [8.034, 4.657, 5.875], [4.728, 7.453, 6.298], [4.507, 6.543, 8.752], [7.152, 0.854, 8.999], [3.943, 8.838, 6.594], [2.802, 7.979, 10.524], [4.949, 4.838, 6.6], [9.913, 4.818, 9.997], [9.481, 3.463, 7.698], [6.614, 1.457, 5.802], [8.233, 0.871, 7.78], [0.058, 4.29, 5.412], [7.308, 10.02, 9.935], [3.938, 1.416, 13.19], [4.001, 7.941, 9.402], [1.112, 4.947, 7.78], [1.286, 8.006, 6.133], [7.71, 1.438, 12.784], [3.725, 2.275, 10.502], [4.82, 10.1, 6.168], [6.773, 6.34, 7.566], [8.316, 3.647, 11.826], [10.128, 7.805, 9.992], [9.26, 3.594, 6.081], [5.319, 1.043, 6.658], [2.704, 3.014, 9.5], [3.608, 9.277, 12.799], [4.582, 1.781, 11.749], [9.29, 6.03, 7.763], [9.034, 8.709, 6.054], [0.013, 8.662, 5.404], [8.076, 6.075, 6.682], [2.578, 8.879, 5.744], [1.52, 6.485, 5.655], [8.101, 0.973, 6.157], [5.471, 7.512, 14.566], [2.637, 9.291, 11.526], [6.627, 8.502, 13.932], [1.115, 9.165, 12.126], [3.565, 8.89, 8.173], [4.25, 2.17, 6.262], [5.381, 0.41, 11.363], [5.718, 2.94, 11.957], [6.902, 5.394, 21.889], [7.351, 4.293, 18.866], [4.19, 5.631, 21.989], [4.759, 1.561, 17.574], [9.08, 2.612, 14.911], [8.57, 10.291, 16.52], [1.244, 4.151, 14.966], [4.306, 1.729, 22.028], [8.214, 0.28, 22.031], [3.89, 9.764, 16.816], [9.44, 0.033, 13.971], [9.567, 6.088, 18.35], [5.145, 3.538, 17.958], [6.971, 7.322, 21.203], [1.408, 3.587, 20.42], [5.268, 7.344, 22.422], [10.487, 3.512, 22.008], [6.306, 10.021, 14.546], [1.071, 1.432, 13.494], [7.848, 0.88, 14.988], [8.005, 7.982, 14.502], [2.534, 2.383, 14.452], [8.406, 1.048, 19.514], [2.214, 4.292, 18.654], [9.564, 9.102, 21.824], [0.706, 6.986, 18.759], [10.443, 3.275, 16.134], [2.992, 1.221, 18.402], [9.196, 9.971, 18.401], [8.03, 8.08, 22.596], [8.317, 6.204, 20.058], [9.18, 5.131, 21.583], [5.697, 1.978, 20.596], [1.988, 0.096, 17.03], [2.72, 2.138, 20.947], [4.9, 5.418, 20.174], [2.398, 0.064, 14.958], [2.336, 5.044, 21.426], [2.984, 0.02, 22.188], [8.489, 9.035, 20.114], [6.392, 3.9, 20.441], [6.751, 2.001, 16.335], [3.354, 9.535, 19.874], [5.861, 0.13, 18.536], [10.263, 6.791, 22.069], [4.179, 8.958, 21.658], [4.687, 8.78, 18.377], [9.453, 8.122, 15.8], [4.637, 3.679, 22.503], [5.498, 0.039, 22.149], [8.025, 3.318, 21.487], [4.032, 1.797, 15.734], [6.71, 5.45, 15.942], [3.822, 5.282, 18.247], [10.007, 6.195, 16.044], [9.391, 1.823, 21.365], [3.545, 7.152, 18.787], [0.212, 0.374, 21.976], [5.863, 7.63, 17.211], [7.123, 3.852, 17.003], [6.834, 0.138, 20.523], [0.784, 9.872, 14.028], [9.217, 4.15, 17.396], [2.883, 7.372, 21.884], [1.693, 0.242, 20.455], [0.2, 7.797, 13.997], [1.299, 6.849, 20.677], [5.804, 8.793, 20.255], [0.367, 1.905, 19.935], [10.424, 5.006, 19.99], [0.841, 8.818, 20.792], [0.553, 9.328, 16.047], [2.903, 3.697, 12.949], [0.307, 5.832, 14.182], [10.405, 1.222, 11.023], [4.173, 5.81, 16.333], [0.271, 7.402, 11.734], [4.244, 10.289, 14.432], [0.311, 3.801, 12.246], [0.649, 10.212, 18.554], [8.904, 7.968, 17.744], [9.81, 1.844, 12.73]]}, "structure_after_r2SCAN": {"cell_angstrom": [10.5, 10.5, 28.0], "elements": "O O O Si O O Si Si O O O O O O Si O O Si Si O O O Si O O Si Si Si Si O O O Si Si O O O O O O O O O Si O Si O O O O O O Si Si Si O Si O Si O Si O O Si O Si Si O O O O O O O Hf Hf O O O Hf O O O Hf O Hf Hf O O O O Hf O Hf O O Hf O Hf O Hf O O Hf O Hf O O O O O O Hf O O O O Hf Hf Hf O O O O O Hf O Hf O O O Hf Hf Hf O O Hf O Hf O O O O O O Sc O O Sc Sc O O O Sc", "tags": "0101010001001100011110011111000000101000011100110011001110000000111100112121111221111222211111112111122221221222211122112221111212112112212211211111111111", "positions_angstrom": [[1.491, 1.993, 9.027], [2.156, 4.253, 10.392], [9.067, 2.102, 5.521], [5.54, 6.569, 15.862], [9.126, 8.83, 7.678], [1.612, 5.974, 12.391], [10.117, 4.784, 8.402], [3.852, 3.66, 6.69], [1.049, 8.034, 7.745], [5.251, 8.52, 10.188], [8.272, 7.332, 5.678], [5.706, 0.946, 8.248], [7.36, 2.081, 10.04], [0.372, 10.162, 8.99], [5.2, 6.271, 7.304], [8.322, 10.027, 5.483], [3.523, 3.583, 8.25], [1.018, 0.736, 9.96], [1.901, 4.433, 11.971], [1.257, 1.82, 16.295], [6.713, 8.708, 12.266], [2.605, 4.09, 5.778], [10.39, 8.672, 8.681], [2.417, 0.105, 10.6], [9.448, 5.931, 12.436], [7.216, 2.447, 11.611], [6.189, 9.535, 10.973], [9.556, 4.603, 11.541], [1.323, 4.971, 6.152], [8.034, 4.657, 5.875], [4.728, 7.453, 6.298], [4.507, 6.543, 8.752], [7.152, 0.854, 8.999], [3.943, 8.838, 6.594], [2.794, 7.961, 10.501], [4.949, 4.838, 6.6], [9.922, 4.822, 10.0], [9.481, 3.463, 7.698], [6.614, 1.457, 5.802], [8.233, 0.871, 7.78], [0.058, 4.29, 5.412], [7.325, 10.011, 9.912], [3.928, 1.386, 13.14], [3.999, 7.937, 9.394], [1.112, 4.947, 7.78], [1.286, 8.006, 6.133], [7.708, 1.414, 12.756], [3.742, 2.256, 10.468], [4.82, 10.1, 6.168], [6.773, 6.34, 7.566], [8.337, 3.619, 11.826], [10.107, 7.799, 9.98], [9.26, 3.594, 6.081], [5.319, 1.043, 6.658], [2.707, 3.005, 9.493], [3.595, 9.259, 12.766], [4.591, 1.766, 11.719], [9.29, 6.03, 7.763], [9.034, 8.709, 6.054], [0.013, 8.662, 5.404], [8.076, 6.075, 6.682], [2.578, 8.879, 5.744], [1.52, 6.485, 5.655], [8.101, 0.973, 6.157], [5.45, 7.486, 14.466], [2.626, 9.273, 11.494], [6.629, 8.464, 13.866], [1.106, 9.148, 12.083], [3.565, 8.89, 8.173], [4.25, 2.17, 6.262], [5.399, 0.4, 11.334], [5.725, 2.927, 11.942], [6.982, 5.392, 21.785], [7.354, 4.359, 18.737], [4.27, 5.629, 21.885], [4.831, 1.557, 17.494], [9.119, 2.559, 14.851], [8.572, 10.236, 16.438], [1.252, 4.133, 14.899], [4.387, 1.726, 21.924], [8.294, 0.277, 21.927], [3.943, 9.725, 16.724], [9.448, -0.012, 13.921], [9.635, 6.08, 18.251], [5.184, 3.533, 17.848], [7.052, 7.319, 21.098], [1.488, 3.585, 20.315], [5.349, 7.342, 22.318], [10.568, 3.509, 21.904], [6.321, 9.983, 14.482], [1.079, 1.424, 13.47], [7.854, 0.843, 14.927], [7.988, 7.917, 14.451], [2.562, 2.362, 14.41], [8.492, 1.043, 19.406], [2.278, 4.303, 18.549], [9.645, 9.1, 21.72], [0.77, 6.982, 18.654], [10.479, 3.241, 16.066], [3.055, 1.206, 18.312], [9.265, 9.944, 18.304], [8.111, 8.077, 22.491], [8.398, 6.202, 19.954], [9.261, 5.129, 21.478], [5.778, 1.976, 20.491], [2.046, 0.074, 16.967], [2.801, 2.136, 20.842], [4.981, 5.416, 20.07], [2.421, 0.055, 14.91], [2.416, 5.042, 21.322], [3.065, 0.018, 22.084], [8.57, 9.033, 20.009], [6.472, 3.898, 20.336], [6.789, 1.97, 16.281], [3.43, 9.525, 19.77], [5.927, 0.107, 18.441], [10.344, 6.789, 21.964], [4.26, 8.956, 21.554], [4.756, 8.754, 18.286], [9.46, 8.135, 15.716], [4.718, 3.676, 22.399], [5.578, 0.037, 22.044], [8.105, 3.316, 21.383], [4.083, 1.763, 15.662], [6.693, 5.399, 15.792], [3.887, 5.28, 18.155], [10.046, 6.201, 15.988], [9.472, 1.821, 21.261], [3.598, 7.142, 18.724], [0.293, 0.371, 21.872], [5.886, 7.56, 17.106], [7.164, 3.846, 16.888], [6.914, 0.136, 20.418], [0.806, 9.872, 13.976], [9.229, 4.121, 17.29], [2.964, 7.369, 21.78], [1.774, 0.24, 20.351], [0.197, 7.797, 13.948], [1.38, 6.847, 20.573], [5.885, 8.79, 20.151], [0.446, 1.908, 19.833], [10.493, 4.987, 19.877], [0.922, 8.816, 20.687], [0.558, 9.344, 15.986], [2.929, 3.699, 12.918], [0.34, 5.834, 14.16], [10.411, 1.212, 11.009], [4.154, 5.799, 16.221], [0.246, 7.389, 11.717], [4.259, 10.251, 14.403], [0.328, 3.792, 12.233], [0.706, 10.205, 18.479], [8.958, 7.952, 17.667], [9.815, 1.835, 12.714]]}, "run_times": ["melt and quench of 2 cells with the learned potential PET-MAD, 64 runs (154 atoms): 1,883 to 4,346 s each on 4 vCPUs (AMD EPYC, Intel Xeon).", "r²SCAN relaxation, 128 runs (154 atoms): 101 to 874 s each on 16 vCPUs (AMD EPYC, Intel Xeon).", "HSE06 single point, 4 runs (154 atoms): 328 to 434 s each on 16 vCPUs (AMD EPYC)."]}